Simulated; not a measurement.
{"formula": "Mg14ZrSn", "space_group": "P-6m2", "property": "Mössbauer parameters", "of": {"nucleus": "119Sn"}, "method": {"name": "r²SCAN", "program": "dft", "known_error": "In our tests its isomer shifts missed 27 measured ones by 0.12 mm/s on average, and its splittings were typically a quarter off, and too large for tin(II)."}, "notes": ["The parameters are for atoms at rest. Velocities are for the γ ray of 23.87 keV. The splitting has the sign of eQVzz, for the excited level's tabulated quadrupole moment Q of −132 mb (Stone, IAEA, INDC(NDS)-0833, 2021).", "The isomer shift is against CaSnO₃ or SnO₂, from the density at the nucleus by a straight line that is fitted to the measured shifts of 27 sites. How well it ranks similar crystals hasn't been tested.", "Spin–orbit coupling is left out, which can move the gradients at and beside Sn. In our tests it moved some heavy elements' by next to nothing, and Bi's in Bi₂Se₃ by over half."], "caution": "The crystal's structure or ground state is in some doubt; see the notes after the results.", "structure": {"cell": {"a": 6.36, "c": 10.252}, "sites": [["Mg", "2g", 0, 0, 0.2404], ["Mg", "3j", 0.8291, 0.1709, 0], ["Mg", "3k", 0.8353, 0.1647, 0.5], ["Mg", "6n", 0.4959, 0.5041, 0.2493], ["Zr", "1c", "1/3", "2/3", 0], ["Sn", "1d", "1/3", "2/3", 0.5]], "relaxed_in": "r²SCAN", "starting_structure": "a calculated one from the Alexandria database"}, "values": {"sites": {"Sn": {"isomer_shift_mm_per_s": 2.17, "quadrupole_splitting_mm_per_s": 0.26, "Vzz_1e21_V_per_m2": -3.15, "asymmetry": 0, "Vzz_axis": "along c"}}}, "ground_state": {"method": "r²SCAN", "program": "dft", "energy_above_hull_meV_per_atom": 70, "magnetic_order": "none"}, "notes_on_the_results": {"notes": ["At Sn, a coarser mesh of k-points changes the quadrupole splitting by 0.06 mm/s.", "By Löwdin's projections, Sn's valence shell holds 1.85 s and 4.23 p electrons, of which the p orbital along the axis of Vzz holds 1.45 electrons, and the two across it 1.39 each on average. These counts move charge from anions to cations, so they compare only between sites with like neighbours, and to about 0.03 electron. In our tests an imbalance of under 0.2 electron followed the gradient poorly. In a few test crystals an s electron was worth about +3.6 mm/s of shift, and a p electron −0.4.", "The remaining notes are on the crystal's structure and ground state.", "Another structure of this formula, one from the Materials Project in space group Amm2, lies 14 meV per atom below the crystal."]}, "run_times": {"this_property": ["r²SCAN single point with electric field gradients (16 atoms, 700 k-points): 11 s on 16 vCPUs (AMD EPYC).", "r²SCAN single point with electric field gradients (16 atoms, 320 k-points): 30 s on 4 vCPUs (Intel Xeon).", "r²SCAN single point (16 atoms, 847 k-points): 55 s on 16 vCPUs (Intel Xeon).", "Together these used 20 vCPU-minutes."]}}